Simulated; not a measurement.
{"formula": "HoFeO3", "space_group": "Pnma", "property": "surface energy and band edges", "of": {"face": "(1 0 0)", "termination": "2 O, with Ho at 0.69 Å beneath it as cut"}, "method": {"name": "r²SCAN+U (U = 2.5 eV on Fe) on a slab, with HSE06 for the band edges that are marked so", "program": "our DFT code", "known_error": "Magnets with a gap are untested, and on ten faces of other crystals ionisation energies were on average 0.8 eV too low in r²SCAN and 0.4 eV off in HSE06, and up to 1.7 and 1.1 too low. No slab in those tests had a U."}, "notes": ["The slab was started in the crystal's magnetic order, and no other was tried at the face.", "The band edges are the crystal's own, and leave out the face's states in the gap.", "The moments are sizes, for each element's outermost atoms, however deep those lie. Each is within a sphere whose radius is about 0.4 of its atom's shortest bond, so a change in that bond at the face changes the value by that alone.", "The cut breaks 15.0 Ho–O (2.28 to 2.47 Å) and 10.0 Fe–O (2.03 Å) bonds per nm², for the two new faces together.", "With a U, the d or f electrons at a face may have several states, and no other was sought.", "The band edges leave out the 4f levels of Ho, which may really lie in the gap and set the ionisation energy or the affinity.", "The slab is bare and stoichiometric. A learned potential (PET-OMat) chose its cut and starting positions, from which r²SCAN+U relaxed it, with its middle held. A reconstruction may have been missed.", "The remaining notes are on the crystal's structure and ground state.", "Ho is calculated as trivalent, with its 4f electrons held in the core, so their moment and levels are left out. Its PAW file is pslibrary's, regenerated with an added f projector that was set by agreement with VASP.", "In our tests on oxides, the gap in r²SCAN with a U missed measured ones by 0.5 eV on average, and was about as often too wide as too narrow.", "r²SCAN+U can choose the wrong magnetic order, or give one to a crystal that really has none."], "structure": {"cell": {"a": 5.587, "b": 7.601, "c": 5.25}, "sites": [["Ho", "4c", 0.0707, 0.25, 0.4795], ["Fe", "4a", 0, 0, 0], ["O", "4c", 0.4574, 0.25, 0.6166], ["O", "8d", 0.1948, 0.5597, 0.6917]], "relaxed_in": "r²SCAN+U (U = 2.5 eV on Fe)", "starting_structure": "a measured one from the Crystallography Open Database", "slab": {"atoms": 60, "thickness_A": 16.8, "surface_cell": {"a": 5.25, "b": 7.6, "gamma": 90.0}}}, "values": {"surface_energy_J_per_m2": 1.42, "ionisation_energy_eV": 6.29, "electron_affinity_eV": 3.6, "ionisation_energy_hse06_eV": 6.91, "electron_affinity_hse06_eV": 3.25, "gap_at_face_eV": 2.46, "filled_surface_states_above_valence_top_eV": 0.24, "tensile_surface_stress_averaged_over_directions_N_per_m": 0.9, "outer_atoms_move_out_from_slab_middle_A": {"O": -0.24}, "moment_within_spheres_of_topmost_atoms_μB": {"Fe": 3.77}, "their_moment_within_spheres_in_the_crystal_μB": {"Fe": 3.93}}, "ground_state": {"method": "r²SCAN+U", "program": "our DFT code", "energy_above_hull_meV_per_atom": 0, "magnetic_order_without_4f_moments": "antiferromagnetic"}, "run_times": {"this_property": ["The learned potential PET-OMat, first guess at the structure, which DFT may not use (20 atoms): 12 s on 4 vCPUs (AMD EPYC).", "The learned potential PET-OMat, screening and relaxations of candidate slabs, 4 runs: from 65 s (at most 96 atoms, 1 face) to 6.8 min (at most 96 atoms, 11 faces) on 16 vCPUs, summing to 13 min.", "Our DFT code, r²SCAN+U relaxation in a fixed cell, 8 runs (spin-polarised, cell with vacuum): from 38 s (40 atoms, 9 k-points, 6 steps) to 3.2 min (120 atoms, 6 k-points, 6 steps) on 16 vCPUs (AMD EPYC), summing to 11 min.", "Our DFT code, r²SCAN+U single point, 12 runs (spin-polarised, cell with vacuum): from 17 s (40 atoms, 6 k-points) to 73 s (120 atoms, 6 k-points) on 16 vCPUs, summing to 8.4 min.", "Our DFT code, r²SCAN+U single point, 3 runs (20 atoms, spin-polarised): from 18 s (60 k-points) to 30 s (54 k-points) on 4 vCPUs, summing to 67 s.", "Our DFT code, r²SCAN+U single point with band energies, 4 runs (spin-polarised, cell with vacuum): from 93 s (60 atoms, 12 k-points, bands at 29 k-points) to 8.0 min (120 atoms, 6 k-points, bands at 17 k-points) on 16 vCPUs, summing to 13 min.", "Our DFT code, r²SCAN+U single point with band energies (20 atoms, 32 k-points, bands at 1 k-point, spin-polarised): 19 s on 4 vCPUs (AMD EPYC).", "Our DFT code, HSE06 single point with band energies (20 atoms, 32 k-points, bands at 1 k-point, spin-polarised): 2.4 min on 16 vCPUs (AMD EPYC).", "Our DFT code, HSE06 single point (80 atoms, 4 k-points, spin-polarised, cell with vacuum): 90 min on 32 vCPUs (Intel Xeon).", "Our DFT code, HSE06 single point, 3 runs (40 atoms, 6 k-points, spin-polarised, cell with vacuum): 22 to 38 min each on 16 vCPUs (AMD EPYC), summing to 85 min.", "Together these used 84 vCPU-hours.", "These runs were for 4 cuts of its faces together."]}}